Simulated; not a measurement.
{"formula": "RbKBe2Cl6", "space_group": "C2/c", "property": "electric field gradients and quadrupole couplings", "method": {"name": "r²SCAN+rVV10", "program": "dft", "known_error": "In our tests on 74 crystals, 83 quadrupole couplings of various elements lay typically 10% from the measured ones, and within 25% four times in five, though small ones can be far off."}, "notes": ["The gradients are for atoms at rest. Vzz is the tensor's principal value of largest size. A coupling is the size of eQVzz/h, for the isotope's tabulated quadrupole moment Q (Stone, IAEA, INDC(NDS)-0833, 2021). A site's number counts its element's sites in the structure's order.", "The remaining notes are on the crystal's structure and ground state.", "The gap of a halide in r²SCAN+rVV10 is typically 25 to 35% too narrow, by our tests."], "caution": "Some of these results are doubtful; see the notes after them.", "structure": {"cell": {"a": 12.799, "b": 11.465, "c": 8.276, "beta": 110.77}, "sites": [["Rb", "4e", 0, 0.1404, 0.25], ["K", "4e", 0, 0.6052, 0.25], ["Be", "8f", 0.2379, 0.1088, 0.6769], ["Cl", "8f", 0.1121, 0.3888, 0.1554], ["Cl", "8f", 0.1555, 0.2526, 0.6218], ["Cl", "8f", 0.1741, 0.031, 0.0528]], "relaxed_in": "r²SCAN+rVV10", "starting_structure": "a calculated one from the Alexandria database"}, "values": {"sites": {"Rb": {"Vzz_1e21_V_per_m2": -1.99, "asymmetry": 0.76, "isotope": "87Rb", "quadrupole_coupling_size_MHz": 6.41, "highest_NQR_line_MHz": 3.5}, "K": {"Vzz_1e21_V_per_m2": 0.9, "asymmetry": 0.8, "isotope": "39K", "quadrupole_coupling_size_MHz": 1.31, "highest_NQR_line_MHz": 0.72}, "Be": {"Vzz_1e21_V_per_m2": 0.98, "asymmetry": 0.06, "isotope": "9Be", "quadrupole_coupling_size_MHz": 1.25, "highest_NQR_line_MHz": 0.625}, "Cl1": {"Vzz_1e21_V_per_m2": 9.02, "asymmetry": 0.28, "Vzz_axis": "towards a neighbouring Be", "isotope": "35Cl", "quadrupole_coupling_size_MHz": 17.8, "highest_NQR_line_MHz": 9.02}, "Cl2": {"Vzz_1e21_V_per_m2": 9.07, "asymmetry": 0.51, "Vzz_axis": "towards a neighbouring Be", "isotope": "35Cl", "quadrupole_coupling_size_MHz": 17.9, "highest_NQR_line_MHz": 9.35}, "Cl3": {"Vzz_1e21_V_per_m2": 8.99, "asymmetry": 0.54, "Vzz_axis": "towards a neighbouring Be", "isotope": "35Cl", "quadrupole_coupling_size_MHz": 17.8, "highest_NQR_line_MHz": 9.3}}}, "ground_state": {"method": "r²SCAN+rVV10", "program": "dft", "energy_above_hull_meV_per_atom": 63, "magnetic_order": "none"}, "notes_on_the_results": {"notes": ["By Löwdin's projections, Cl1's p orbital along the axis of Vzz holds 1.72 electrons, and the two across it 1.90 each on average; Cl2's p orbital along the axis of Vzz holds 1.72 electrons, and the two across it 1.89 each on average; Cl3's p orbital along the axis of Vzz holds 1.71 electrons, and the two across it 1.88 each on average. These counts move charge from anions to cations, so they compare only between sites with like neighbours, and to about 0.03 electron. In our tests an imbalance of under 0.2 electron followed the gradient poorly.", "Where the asymmetry is near 1, Vzz's sign and axis say little."]}, "run_times": {"this_property": ["r²SCAN+rVV10 single point with electric field gradients (20 atoms, 75 k-points): 13 s on 16 vCPUs (Intel Xeon).", "r²SCAN+rVV10 single point (20 atoms, 75 k-points): 22 s on 16 vCPUs (Intel Xeon).", "Together these used 9.3 vCPU-minutes."]}}